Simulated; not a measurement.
{"formula": "Sr3LaMn2Ti2O12", "space_group": "P1", "property": "altermagnetism and spin splitting", "method": {"name": "r²SCAN+U (U = 1.7 eV on Mn and 1.4 eV on Ti)", "program": "dft", "known_error": "Its classing of a given order agreed with a second analysis for all 137 antiferromagnets in our tests, so it is as sure as the calculated order and structure."}, "notes": ["These values belong to the calculated collinear order, which may well not be the real one, and another order would have others.", "The remaining notes are on the crystal's structure and ground state.", "In our tests on oxides, the gap in r²SCAN with a U missed measured ones by 0.5 eV on average, and was about as often too wide as too narrow.", "r²SCAN+U can choose the wrong magnetic order, or give one to a crystal that really has none."], "caution": "The crystal's structure or ground state is in some doubt; see the notes after the results.", "structure": {"cell": {"a": 5.432, "b": 5.53, "c": 9.45, "alpha": 74.76, "beta": 73.45, "gamma": 60.73}, "sites": [["Sr", "1a", 0, 0, 0], ["Sr", "1a", 0.2491, 0.2543, 0.2511], ["Sr", "1a", 0.7498, 0.7519, 0.7455], ["La", "1a", 0.4994, 0.5058, 0.4966], ["Mn", "1a", 0.1235, 0.1271, 0.6229], ["Mn", "1a", 0.8724, 0.8827, 0.3745], ["Ti", "1a", 0.3743, 0.3755, 0.871], ["Ti", "1a", 0.6243, 0.6287, 0.1221], ["O", "1a", 0.014, 0.5139, 0.014], ["O", "1a", 0.0572, 0.9756, 0.4846], ["O", "1a", 0.2043, 0.2622, 0.7608], ["O", "1a", 0.2313, 0.7418, 0.2407], ["O", "1a", 0.2707, 0.7248, 0.7478], ["O", "1a", 0.5017, 0.9928, 0.9986], ["O", "1a", 0.5138, 0.0403, 0.5105], ["O", "1a", 0.5438, 0.477, 0.9903], ["O", "1a", 0.7013, 0.7793, 0.2677], ["O", "1a", 0.7381, 0.23, 0.7297], ["O", "1a", 0.749, 0.2656, 0.2568], ["O", "1a", 0.9784, 0.5251, 0.4941]], "relaxed_in": "r²SCAN+U (U = 1.7 eV on Mn and 1.4 eV on Ti)", "starting_structure": "a calculated one from the Materials Project"}, "values": {"is_altermagnet": false, "largest_spin_moment_within_a_sphere_μB": 3.17}, "ground_state": {"method": "r²SCAN+U", "program": "dft", "energy_above_hull_meV_per_atom": 10, "magnetic_order": "antiferromagnetic"}, "notes_on_the_results": {"notes": ["In the calculated order, spins are opposed in all of the Mn1–Mn2 pairs at 3.81 Å and in none at 3.84 Å. An element's sites are numbered as they come in the structure. The real crystal's pattern can be another.", "It isn't an altermagnet, since a translation takes one spin's atoms to the other's, which makes the two spins' bands the same at every k-point. None of the orders that were searched is one.", "The remaining notes are on the crystal's structure and ground state.", "The crystal's relaxation began in space group Cm with 20 atoms in the primitive cell, and didn't keep that symmetry.", "The pattern of the opposed spins is in doubt, since the order that was lowest in rougher runs seems to lack a change of structure by which the ground state gained."]}}